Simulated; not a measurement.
{"formula": "Na2InNpCl6", "space_group": "R3", "property": "Mössbauer parameters", "of": {"nucleus": "237Np"}, "method": {"name": "r²SCAN", "program": "dft", "known_error": "In our tests its isomer shifts missed 6 measured ones by 6 mm/s on average, of a range of 92."}, "notes": ["The parameters are for atoms at rest. They are calculated with harder PAW data than usual. Velocities are for the γ ray of 59.54 keV. They are calculated without the U, on the structure and in the magnetic order that r²SCAN+U gave. The coupling is eQVzz, for the ground level's tabulated quadrupole moment Q of +3886 mb (Stone, IAEA, INDC(NDS)-0833, 2021).", "The isomer shift is against NpAl₂, from the density at the nucleus by a straight line that is fitted to the measured shifts of 6 sites. So few sites, of which only one is in a metal, make the known error itself unsure. The one of Np(VI) was missed by 16 mm/s when it was left out of the fit. We haven't compared this nucleus's calculated couplings with measured ones.", "Spin–orbit coupling is left out, which can move the gradients at and beside In and Np. In our tests it moved some heavy elements' by next to nothing, and Bi's in Bi₂Se₃ by over half.", "The gradients are those of the magnetic state, whose order, uneven filling of the orbitals or slight distortion can give a site a gradient or an asymmetry that the structure's symmetry forbids.", "The remaining notes are on the crystal's structure and ground state.", "The ground state's moments on neptunium are the spins alone, without the orbital moments that spin–orbit coupling brings. The real moments on neptunium, and their order, may be quite different, or they may vanish.", "r²SCAN+U can choose the wrong magnetic order, or give one to a crystal that really has none."], "caution": "The crystal's structure or ground state is in some doubt; see the notes after the results.", "structure": {"cell": {"a": 7.21, "c": 19.512}, "sites": [["Na", "3a", 0, 0, 0], ["Na", "3a", 0, 0, 0.4879], ["In", "3a", 0, 0, 0.2061], ["Np", "3a", 0, 0, 0.6857], ["Cl", "9b", 0.0133, 0.3438, 0.753], ["Cl", "9b", 0.0216, 0.6044, 0.2572]], "relaxed_in": "r²SCAN+U (U = 1 eV on Np)", "starting_structure": "a calculated one from the Alexandria database"}, "values": {"sites": {"Np": {"isomer_shift_mm_per_s": 30, "quadrupole_coupling_mm_per_s": null}}}, "ground_state": {"method": "r²SCAN+U", "program": "dft", "energy_above_hull_meV_per_atom": 46, "magnetic_order": "ferromagnetic", "kind_of_order_is_decided_in_this_method": false}, "notes_on_the_results": {"notes": ["At Np the calculation gives a quadrupole coupling eQVzz of −5.20 mm/s, from Vzz = −2.66 along c and η = 0, with Vzz in 10²¹ V/m².", "No quadrupole coupling is given as a value, since the f shell may be partly filled, and this calculation can't be relied on for which of its orbitals are filled.", "No hyperfine field is given, since at Np it usually comes mostly from the 5f electrons' orbital moment, which needs spin–orbit coupling.", "The remaining notes are on the crystal's structure and ground state.", "The magnetic order is undecided, since the lowest states are too close to rank with confidence. The spins lie 7.2 Å or more apart and hardly couple, so they would be paramagnetic at all but the lowest temperatures.", "The electrons with a U may settle in several states, and this is the lowest that a search found in this cell."]}, "run_times": {"this_property": ["r²SCAN single point, 2 runs (10 atoms, spin-polarised): 61 s (50 k-points) and 1.7 min (5×5×5 k-mesh) on 4 vCPUs (Intel Xeon).", "r²SCAN single point with electric field gradients (10 atoms, 5×5×5 k-mesh, spin-polarised, 800 eV cutoff): 6.2 min on 4 vCPUs (Intel Xeon).", "Together these used 35 vCPU-minutes."]}}